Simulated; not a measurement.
{"formula": "NaAuH3", "space_group": "P-1", "property": "Bader charges", "method": {"name": "r²SCAN+rVV10, with Bader's analysis of the density", "program": "our DFT code", "known_error": "In our tests on over 100 crystals, our DFT code's and VASP's mean charges of an element differed by 0.01 e in the median, and by about 0.3 e at most, in perchlorates, where our DFT code's match a calculation with all the electrons."}, "notes": ["Sites are numbered by element in the order of the structure's list, and are given only where an element's atoms differ by 0.05 e or more.", "A Bader charge is not an oxidation state: in a salt it's usually smaller, and in an alloy it also counts how the atoms share the space.", "Our own script averages the atoms' charges, and gives any maximum of the density on a bond between two like atoms of a non-metal or metalloid to those atoms.", "The values leave out spin–orbit coupling.", "The remaining notes are on the crystal's structure and ground state.", "The gap in r²SCAN+rVV10 is typically 20 to 30% too narrow, by our tests.", "With spin–orbit coupling a gap in r²SCAN+rVV10 is usually too narrow, so it needn't be nearer the real one than the gap without."], "caution": "The crystal's structure or ground state is in some doubt; see the notes after the results.", "values": {"mean_charges_e": {"Na": 0.86, "Au": -0.14, "H": -0.24}, "charges_of_unlike_sites_e": {"H1": -0.04, "H2": -0.34, "H3": -0.34}, "mean_basin_volumes_Å3": {"Na": 9.4, "Au": 29.2, "H": 9.0}}, "structure": {"cell": {"a": 3.547, "b": 5.293, "c": 7.266, "alpha": 74.37, "beta": 86.2, "gamma": 91.03}, "sites": [["Na", "2i", 0.2258, 0.3298, 0.2319], ["Au", "2i", 0.2734, 0.1502, 0.8156], ["H", "2i", 0.0367, 0.4443, 0.5406], ["H", "2i", 0.2584, 0.3945, 0.9136], ["H", "2i", 0.2917, 0.9311, 0.6927]], "relaxed_in": "r²SCAN+rVV10", "starting_structure": "a calculated one from the Alexandria database"}, "ground_state": {"method": "r²SCAN+rVV10", "program": "our DFT code", "energy_above_hull_meV_per_atom": 38, "magnetic_order": "none"}, "notes_on_the_results": {"notes": ["The remaining notes are on the crystal's structure and ground state.", "The crystal's strongest bonds, judged by their lengths, formed layers before its relaxation, and now form a three-dimensional network."]}, "run_times": {"this_property": ["Our DFT code, r²SCAN+rVV10 single point with Bader charges (10 atoms, 330 k-points): 18 s on 16 vCPUs (Intel Xeon)."]}}